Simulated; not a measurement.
{"kind": "a ferroelectric domain wall's energy and its barrier to moving", "material": "Zr₀.₇₅Hf₀.₂₅O₂ (ordered, with one Hf in each 12-atom cell)", "phase": "the polar orthorhombic phase (Pca2₁), with its long axis a, its polar and spacer layers of oxygen stacked along b, and its polar axis c. Its non-polar parent is taken as the cubic fluorite", "condition": "on its own relaxed lattice", "wall": "180° wall on (100), with the tetragonal pattern kept and the polar layers in register", "domains": "B is A under the operation (−a,b,−c) about a cation's site of the cubic fluorite. The tetragonal pattern is the oxygen columns' alternating shift along a.", "route": "As the wall moves, each oxygen stays within its own tetrahedron of cations.", "method": "Plane-wave PAW DFT at 0 K, with no applied field and no zero-point energy, in our DFT code, whose builds are named with the runs below. The main method is r²SCAN+rVV10, on whose forces the structures were relaxed. The periodic cell has 120 sites and two walls, and is 53 Å long. Its first two vectors are the single domain's, and its third was free. The two domains were joined at a plane and relaxed, from 1 start. The learned potential PET-MAD then relaxed 15 shaken or shifted copies of one wall, and DFT tried 1 of the other forms that it found. The step is a climbing elastic band of 11 images, on which one wall moves by 5.26 Å to its next like place, everywhere at once. PET-MAD relaxed 6 starting paths, and DFT 2 of them, with steps that the potential proposed. For those starts and steps, a rough term for long-range electric fields was added to the potential. All that was done again in r²SCAN and PBEsol, each from its own relaxed crystal. The values in LDA and HSE06 are single points on the main method's structures, stretched to each one's own lattice, which tend to agree better than separate relaxations would. Our DFT code's energies are on a 4×4×1 k-mesh through Γ, where the relaxations had it shifted, at a cutoff of 540 eV (510 in HSE06). Its search for lower electronic states was on for each of those points, which were closed shells, without spin. A real wall moves far more easily, by small nuclei and with the help of heat.", "numerical_checks": "In a few early wurtzites and PbTiO₃, VASP's wall energies and barriers on the same structures lay within 3% of these. In 19 walls a search three times as wide changed no energy by over 0.1%, and lowered no barrier by over 3.4 mJ/m² (7%). In short cells of 17 wurtzites and PbTiO₃ the RPA's wall energies lay 3 to 14% over r²SCAN's, and its barriers within 9%. In AgI, CuI and CuBr its energies were 25 to 290% higher, and its barriers up to 41%. In nine fluorites its energies lay within 3%, but for the Pbca wall's, which were about 10 mJ/m² (35 to 71%) lower, and its barriers were up to 54% higher. In longer cells GaN's values moved by under 1%, and the energy and barrier of PbTiO₃'s 90° wall by 1.5 and 11%.", "series": ["Domain walls in Zr₀.₇₅Hf₀.₂₅O₂ (ordered, with one Hf in each 12-atom cell), on its own relaxed lattice, changing the wall", "The 180° wall on (100), with the tetragonal pattern kept and the polar layers in register, moving so that each oxygen stays within its own tetrahedron of cations, in crystals of the fluorite family on their own lattices, changing the crystal"], "lab_check": "No measured wall energy, barrier or binding energy was found for HfO₂ or ZrO₂, so these values are unchecked. Of the first twelve 180° walls calculated in Hf₀.₅Zr₀.₅O₂, the main method's lowest is the one that is locally Pbca, which is the one that has been imaged (PMC8814215). That is a weak test, since earlier calculations agree. A preprint's line scans find more La at two of HfO₂'s walls than in the domains (arXiv:2603.15041), and our mark, set beforehand, was that La paired with a vacancy binds by over 0.05 eV at more than half of the walls. It does so at four of the six that were calculated, one of them by only 0.07 eV, and the other two give no binding, since the vacancy hops. That too is weak, as it tests only a sign, and our rule for telling a hop was settled after those runs.", "doubts": ["Some of these results are doubtful; see the notes after them."], "wall_energy_mJ_per_m2": {"r²SCAN+rVV10": 232.5, "r²SCAN": 206.8, "PBEsol": 203.2, "LDA": 224.9, "HSE06": 182.5}, "barrier_to_one_step_mJ_per_m2": {"r²SCAN+rVV10": 93.2, "r²SCAN": 97.4, "PBEsol": 100.3, "LDA": 101.5, "HSE06": 98.3}, "agreement": "The methods agree on the sign of the wall's energy, and span 22% of the largest value. The methods agree on the sign of the barrier, and span 8% of the largest value.", "frame": "The wall lies in the xy plane, with the domain A above it and B below, and a step moves it upwards, so that B grows. From the non-polar parent, A's cations are shifted against its anions towards +x, and B's towards −x, and at a 90° wall both towards +z as well. A row is a line of atoms along x.", "in_r²SCAN+rVV10": {"single_domain": {"lattice_Å": {"a": 5.261, "b": 5.05, "c": 5.073}, "change_of_polarisation_as_the_wall_passes_by_Berry_phases_µC_per_cm2": 107.8}, "expansion_across_the_wall_pm": 2, "offset_of_A's_cation_lattice_from_B's_along_x_and_y_pm": [40, 31], "rows_across_the_wall": {"columns": "element, height above the wall (Å), shift along x (Å) from the middle of its four cations in the cubic parent", "rows": ["O -7.9 0.551", "O -7.9 0.006", "O -5.3 0.549", "O -5.3 0.011", "O -2.7 0.443", "O -2.7 0.007", "O 0.0 0.017", "O 0.0 -0.001", "O 2.6 -0.455", "O 2.6 -0.010", "O 5.2 -0.531", "O 5.2 -0.006", "O 7.9 -0.568", "O 7.9 -0.011"]}, "bonds_and_charges": {"about": "An ion's neighbours are the counter-ions within 1.27 times the mean of its three shortest bonds.", "in_a_domain": {"O": {"least_and_most_Bader_charge": [-1.36, -1.34]}, "Hf": {"ions_by_number_of_neighbours": {"7": 1}, "shortest_mean_longest_bond_Å": [2.031, 2.144, 2.231], "least_and_most_Bader_charge": [2.73, 2.73]}, "Zr": {"ions_by_number_of_neighbours": {"7": 3}, "shortest_mean_longest_bond_Å": [2.033, 2.16, 2.256], "least_and_most_Bader_charge": [2.69, 2.69]}}, "within_2.9_Å_of_the_wall": {"O": {"least_and_most_Bader_charge": [-1.37, -1.33]}, "Hf": {"ions_by_number_of_neighbours": {"7": 1}, "shortest_mean_longest_bond_Å": [2.027, 2.139, 2.232], "least_and_most_Bader_charge": [2.73, 2.73]}, "Zr": {"ions_by_number_of_neighbours": {"7": 3}, "shortest_mean_longest_bond_Å": [2.029, 2.156, 2.309], "least_and_most_Bader_charge": [2.69, 2.69]}}, "the_same_at_the_top_of_the_step": {"Zr": {"ions_by_number_of_neighbours": {"6": 1, "7": 4}, "shortest_mean_longest_bond_Å": [2.022, 2.155, 2.308], "least_and_most_Bader_charge": [2.68, 2.7]}, "O": {"least_and_most_Bader_charge": [-1.36, -1.34]}, "Hf": {"ions_by_number_of_neighbours": {"8": 1}, "shortest_mean_longest_bond_Å": [2.031, 2.205, 2.375], "least_and_most_Bader_charge": [2.75, 2.75]}}}, "step": {"wall's_area_in_the_cell_Å2": 25.6, "images'_energies_meV": [0, 21, 72, 110, 102, 53, 43, 111, 149, 132, 68, 16, 0], "share_of_the_step's_dipole_by_formal_charges": [0.0, 0.05, 0.12, 0.22, 0.32, 0.42, 0.53, 0.62, 0.74, 0.82, 0.92, 0.98, 1.0], "furthest_move": "O, by 1.03 Å", "field_that_would_tilt_every_image_below_the_start_to_first_order_MV_per_cm": 6.5}}, "in_r²SCAN": {"lattice_Å": {"a": 5.276, "b": 5.061, "c": 5.087}, "change_of_polarisation_as_the_wall_passes_by_Berry_phases_µC_per_cm2": 103.6}, "in_PBEsol": {"lattice_Å": {"a": 5.249, "b": 5.042, "c": 5.063}, "change_of_polarisation_as_the_wall_passes_by_Berry_phases_µC_per_cm2": 108.9}, "band_edges": {"about": "On the k-mesh, with the potentials lined up in the middles of the domains.", "r²SCAN+rVV10": {"gap_of_a_single_domain_eV": 4.482, "gap_of_the_cell_with_walls_eV": 4.268, "shifts_of_its_valence_and_conduction_edges_eV": [0.09, -0.12]}, "HSE06": {"gap_of_a_single_domain_eV": 5.6, "gap_of_the_cell_with_walls_eV": 5.4, "shifts_of_its_valence_and_conduction_edges_eV": [0.09, -0.11]}}, "structure_in_r²SCAN+rVV10": {"about": "The atoms within 5.5 Å of the plane where the domains were joined, in Å.", "cell": [[5.073, 0.0, 0.0], [0.0, 5.05, 0.0], [0.106, 0.618, 52.651]], "atoms": ["O 1.064 3.851 -5.381", "O 3.611 3.837 -5.159", "O 1.604 1.478 -4.676", "Zr -0.207 2.457 -4.105", "Zr 2.322 -0.205 -3.791", "O 1.066 3.491 -2.752", "O 3.615 3.465 -2.500", "O 1.466 0.869 -2.106", "O 4.087 0.807 -3.193", "Hf -0.179 -0.243 -1.476", "Zr 2.326 2.463 -1.159", "O 1.234 3.938 -0.136", "O 3.797 3.698 0.121", "O 1.311 1.466 0.494", "O 3.755 1.114 -0.491", "Zr 0.135 2.800 1.470", "Zr 2.710 0.100 1.162", "O 1.414 4.158 2.507", "O 3.965 4.147 2.760", "O 0.944 1.744 3.207", "O 3.547 1.712 2.108", "Hf 0.169 0.098 4.112", "Zr 2.712 2.768 3.792", "O 1.433 3.788 5.150", "O 3.978 3.782 5.373", "O 3.463 1.103 4.683"]}, "notes_on_the_results": {"doubts": ["In r²SCAN+rVV10: The cell's two walls aren't alike, so the energy rests on their mean, while the step is one's."]}, "run_times": ["r²SCAN+rVV10 relaxation of the unit cell in our DFT code, with starts or steps proposed by the learned potential PET-MAD, and its Berry phases (12 atoms): 59 s on 8 vCPUs (AMD EPYC).", "r²SCAN+rVV10 relaxations and elastic bands of a clean wall in our DFT code, with starts or steps proposed by the learned potential PET-MAD and a rough term for long-range fields (120 atoms): 3,524 s on 16 vCPUs (AMD EPYC).", "r²SCAN+rVV10 elastic band in our DFT code, repeated with more images, with starts or steps proposed by the learned potential PET-MAD (120 atoms): 2,797 s on 16 vCPUs (AMD EPYC).", "r²SCAN+rVV10 single points in our DFT code, with a search for lower electronic states (120 atoms): 1,001 s on 16 vCPUs (Intel Xeon).", "LDA relaxation of the unit cell in our DFT code, with starts or steps proposed by the learned potential PET-MAD, and its Berry phases (12 atoms): 176 s on 8 vCPUs (Intel Xeon).", "LDA single points in our DFT code, with a search for lower electronic states (120 atoms): 235 s on 16 vCPUs (Intel Xeon 6975P-C).", "HSE06 relaxation of the unit cell in our DFT code, with starts or steps proposed by the learned potential PET-MAD (12 atoms): 83 s on 8 vCPUs (Intel Xeon).", "HSE06 single points in our DFT code, with a search for lower electronic states (120 atoms): 3,651 s on 32 vCPUs (Intel Xeon).", "r²SCAN relaxation of the unit cell in our DFT code, with starts or steps proposed by the learned potential PET-MAD, and its Berry phases (12 atoms): 52 s on 8 vCPUs (AMD EPYC).", "r²SCAN relaxations and elastic bands of a clean wall in our DFT code, with starts or steps proposed by the learned potential PET-MAD and a rough term for long-range fields (120 atoms): 3,527 s on 16 vCPUs (AMD EPYC).", "r²SCAN elastic band in our DFT code, repeated with more images, with starts or steps proposed by the learned potential PET-MAD (120 atoms): 2,259 s on 16 vCPUs (Intel Xeon).", "r²SCAN single points in our DFT code, with a search for lower electronic states (120 atoms): 860 s on 16 vCPUs (Intel Xeon).", "PBEsol relaxation of the unit cell in our DFT code, with starts or steps proposed by the learned potential PET-MAD, and its Berry phases (12 atoms): 159 s on 8 vCPUs (Intel Xeon).", "PBEsol relaxations and elastic bands of a clean wall in our DFT code, with starts or steps proposed by the learned potential PET-MAD and a rough term for long-range fields (120 atoms): 6,374 s on 16 vCPUs (Intel Xeon).", "PBEsol elastic band in our DFT code, repeated with more images, with starts or steps proposed by the learned potential PET-MAD (120 atoms): 2,209 s on 16 vCPUs (Intel Xeon).", "PBEsol single points in our DFT code, with a search for lower electronic states (120 atoms): 415 s on 16 vCPUs (Intel Xeon)."]}